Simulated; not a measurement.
{"formula": "PH4I", "space_group": "P4/nmm", "property": "band gap", "method": {"name": "HSE06, without phonons or spin–orbit coupling, but for the values that name the coupling", "program": "dft", "known_error": "In our tests on crystals of molecules or rare-gas atoms, HSE06's gap was 2 to 4.6 eV narrower than our G₀W₀'s and 3.8 narrower than one measured band gap, though 0.3 above one edge of absorption."}, "notes": ["The change that spin–orbit coupling makes to the gap is from HSE06 made self-consistent with it."], "values": {"band_gap_eV": 4.82, "gap_type": "indirect", "valence_top_at": "Γ", "conduction_bottom_at": "A", "least_direct_gap_eV": 4.91, "least_direct_gap_at": "A", "band_gap_with_spin_orbit_eV": 4.49, "least_direct_gap_with_spin_orbit_eV": 4.62}, "structure": {"origin_choice": 2, "cell": {"a": 6.248, "c": 4.628}, "sites": [["P", "2a", 0.75, 0.25, 0], ["H", "8i", 0.25, 0.5674, 0.178], ["I", "2c", 0.25, 0.25, 0.6089]], "relaxed_in": "r²SCAN+rVV10", "starting_structure": "a calculated one from the Materials Project"}, "ground_state": {"method": "r²SCAN+rVV10", "program": "dft", "energy_above_hull_meV_per_atom": 0, "band_gap_eV": 4.23, "band_gap_with_spin_orbit_eV": 3.93, "magnetic_order": "none"}, "run_times": {"this_property": ["HSE06 single point with band energies, 2 runs (12 atoms, 36 k-points): 9 s (bands at 7 k-points) and 9 s (bands at 1 k-point) on 16 vCPUs (AMD EPYC).", "HSE06+SOC single point with band energies (12 atoms, 36 k-points, bands at 1 k-point): 29 s on 16 vCPUs (AMD EPYC).", "Together these used 13 vCPU-minutes."]}}